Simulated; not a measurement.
{"formula": "KBeSbSe3", "space_group": "P2_1/m", "property": "refractive index and optical absorption", "method": {"name": "r²SCAN+rVV10 by independent particles, moved to HSE06's gap, without excitons, local fields, phonons or spin–orbit coupling", "program": "dft", "known_error": "In our tests on 54 crystals with direct gaps over 1.2 eV, it missed the refractive index measured below the gap by 3% on average, while Abbe numbers were about a quarter too high, and absorption near the edge was often only half the measured."}, "notes": ["If p, d or f levels of Sb form a band edge, spin–orbit coupling mixes them, which can shrink the spread between polarisations.", "The onsets share the error of HSE06's gap. In our tests on 150 semiconductors to which it gave 1 to 4 eV, HSE06 missed the measured gap by 0.3 eV on average, and was up to about 1 eV too narrow in ionic ones.", "Coordinates of k are in the reciprocal axes of the conventional cell.", "The remaining notes are on the crystal's structure and ground state.", "The gap in r²SCAN+rVV10 is typically 20 to 30% too narrow, by our tests."], "caution": "Some of these results are doubtful; see the notes after them.", "values": {"refractive_index_at_long_wavelengths": 2.68, "electronic_permittivity": 7.17, "refractive_index_at_589_nm": 3.11, "refractive_index_at_589_nm_by_polarisation": {"at 14° from a": 2.55, "at 27° from c": 3.33, "along b": 3.37}, "birefringence_at_long_wavelengths": 0.459, "birefringence_at_589_nm": 0.825, "abbe_number": null, "onset_of_direct_absorption_at_1_per_μm_eV": 2.27, "onset_above_band_gap_eV": 0.21, "onset_of_direct_absorption_at_10_per_μm_eV": 2.65, "direct_absorption_at_589_nm_per_μm": 0, "efficiency_of_an_ideal_solar_cell_0.5_μm_thick_by_direct_absorption_percent": 15.1}, "structure": {"cell": {"a": 9.192, "b": 3.942, "c": 9.462, "beta": 102.59}, "sites": [["K", "2e", 0.2127, 0.25, 0.1624], ["Be", "2e", 0.5926, 0.25, 0.0791], ["Sb", "2e", 0.1484, 0.25, 0.651], ["Se", "2e", 0.4985, 0.25, 0.839], ["Se", "2e", 0.8444, 0.25, 0.1364], ["Se", "2e", 0.8593, 0.25, 0.5823]], "relaxed_in": "r²SCAN+rVV10", "starting_structure": "a calculated one from the Alexandria database"}, "ground_state": {"method": "r²SCAN+rVV10", "program": "dft", "energy_above_hull_meV_per_atom": 60, "magnetic_order": "none"}, "notes_on_the_results": {"notes": ["Every transition is moved up by 0.32 eV, which makes the least direct gap 2.24 eV, as in HSE06. The band gap in HSE06 is 2.06 eV, and without phonons nothing is absorbed between the two.", "The transition across r²SCAN+rVV10's least direct gap, at the zone-boundary point k = (0, 0, 0.5), is allowed: its Kane energy 2|p|²/m is 1.83 eV, as a mean over polarisations.", "Some polarisation reaches 1 per μm at 2.24 eV, and at 2.38 eV all of them do, a spread of 0.15 eV. The first polarisation lies at 23° from c and the last along a, 78° apart.", "Up to 9 eV, the mean ε₂, smoothed by 0.1 eV, has peaks of 10 at 3.8 eV, 10 at 4.5 eV, 8.2 at 5.3 eV and 6.0 at 7.7 eV.", "The mean index rises by 0.5592 from 656 to 486 nm, for an Abbe number of 3.8, which doesn't count, since the crystal absorbs at or near those wavelengths.", "Sunlight (AM1.5G) offers 13.3 mA/cm² above the band gap of 2.06 eV, of which a film 500 nm thick on a mirror, with no reflection at its front, absorbs 9.4 by direct transitions. With only the radiative loss of a perfect absorber with that gap, a film's efficiency would be 15.1%.", "Spin–orbit coupling, which is left out, narrows the least direct gap by 0.15 eV, and may move the onsets by as much. The absorption at 589 nm could then be much stronger."]}, "run_times": {"this_property": ["HSE06 single point with band energies (12 atoms, 30 k-points, bands at 6 k-points): 30 s on 16 vCPUs (Intel Xeon).", "r²SCAN+rVV10 single point with independent-particle optics (12 atoms, 48 k-points, 134 bands, k·p interpolation between the k-points): 4.0 min on 4 vCPUs (Intel Xeon).", "r²SCAN+rVV10 single point with independent-particle optics (12 atoms, 48 k-points, 1 k-point for the optics, 23 empty bands): 2.0 min on 4 vCPUs (Intel Xeon).", "Together these used 32 vCPU-minutes."]}}